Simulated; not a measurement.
{"material": "amorphous Si₅₉B₂₆N₁₅ at 2.320 g/cm³", "family": "covalent amorphous films", "design": {"base": "Si", "second": "N", "second_percent": 15, "third": "B", "third_percent": 26, "fourth": null, "fourth_percent": 0, "packing": 93}, "nominal_atomic_percent": {"B": 26.0, "N": 15.0, "Si": 59.0}, "method": "One cell of this glass, which learned potentials quenched from the melt and DFT then relaxed. One cell's values scatter about the glass's. Springs hindered gas molecules from forming while it was hot, and where there is Si they also hinder any O from bonding to C or H. The density is an input. So fast a quench leaves far more dangling bonds than a real film has, and the composition may really crystallise or unmix. VASP then calculated the cells in r²SCAN+rVV10 at one k-point, without spin. A cell counts as relaxed if no force is over 0.15 eV/Å. A learned potential proposes how the ions follow a strain or a field, and directions in which it slides are pinned. That can leave one cell's modulus a fifth too high. The moduli are Voigt's averages, an upper bound. Neighbours are counted within 0.4 Å of the sum of their covalent radii but not across four-membered rings, and their means are over the atoms other than hydrogen. The mean bond length averages each kind of bond's median, and leaves out bonds to hydrogen. The formation energy is from the elements' crystals and molecules, whose runs had their own cutoff and k-meshes, with no correction. The electrons' responses are plain r²SCAN's. The spectrum is of independent electrons on a finer mesh, with the empty bands raised by HSE06's shift. The index is at 633 nm, from ε∞ in a finite field, with that spectrum's dispersion. A defect's absorption can pull a cell's index below √ε∞.", "check_against_measurements": {"summary": "Against measurements on deposited films, at their measured densities, this method's mean error, and its root-mean-square error in a change, were: Young's modulus 15% high and 31% (9 cases, and 4 with no value); index 31% high and 76% (10 cases, and 7 with no value); dielectric constant κ 4% low and 23% (13 cases, and 1 with no value). Over amorphous materials of all sorts, they were 1% high and 2% for 50 bond lengths, and 1% high and 13% for 53 coordination numbers. The index did no better than predicting no change. No formation energy or thermal conductivity was compared.", "properties": {"Young's modulus": {"bar": "missed, with an error in a change of 31%, against a bar of 22% and 143% for predicting no change", "least_change_taken_as_resolved": "37%"}, "dielectric constant κ": {"bar": "missed, with an error in a change of 23%, against a bar of 15% and 40% for predicting no change", "least_change_taken_as_resolved": "27%"}, "mean bond length": {"bar": "missed, with an error in a change of 2.7% among films, against a bar of 2% and 22% for predicting no change", "least_change_taken_as_resolved": "4%"}, "mean coordination number": {"bar": "missed, with an error in a change of 13% (15% among films), against a bar of 10% and 69% for predicting no change", "least_change_taken_as_resolved": "17%"}}, "failed": {"refractive index": "an error in a change of 76%, against a bar of 3.5% and 18% for predicting no change"}}, "atoms_in_the_cell": {"B": 27, "N": 15, "Si": 60}, "density_g_per_cm3": 2.32, "youngs_modulus_gpa": 132.097, "mean_coordination": 3.941, "mean_bond_length_angstrom": 2.062, "formation_energy_ev_per_atom": 0.024, "pressure_gpa": -2.156, "bulk_modulus_gpa": 85.646, "shear_modulus_gpa": 53.139, "failures": [], "structure_from_the_learned_potential": {"cubic_cell_side_angstrom": 11.611, "positions_angstrom": {"B": [[5.304, 4.258, 3.521], [1.955, 0.93, 6.731], [5.92, 1.41, 10.47], [5.396, 1.539, 7.369], [2.974, 1.763, 5.511], [4.336, 2.405, 6.331], [5.858, 1.954, 8.877], [2.744, 1.936, 3.822], [6.055, 2.682, 6.28], [9.424, 6.577, 1.917], [8.349, 6.749, 4.188], [0.294, 0.054, 6.573], [2.843, 11.28, 7.528], [10.483, 1.433, 0.385], [5.401, 3.968, 1.086], [10.684, 2.368, 5.84], [6.716, 3.083, 9.794], [10.635, 0.242, 7.544], [10.128, 5.84, 9.967], [10.585, 0.501, 5.584], [7.939, 6.545, 11.347], [9.929, 4.315, 9.287], [9.298, 0.443, 8.473], [2.576, 0.922, 8.554], [5.413, 7.64, 0.011], [6.337, 6.714, 10.569], [1.726, 10.821, 6.38]], "N": [[8.149, 6.37, 1.177], [8.753, 9.092, 9.293], [5.449, 7.322, 1.402], [6.566, 7.158, 9.097], [8.83, 6.702, 7.538], [4.624, 2.758, 1.281], [5.324, 5.032, 7.652], [5.842, 4.726, 2.249], [9.506, 6.521, 3.376], [8.971, 6.623, 10.354], [5.172, 4.998, 4.719], [6.33, 7.087, 6.261], [10.602, 7.051, 1.203], [4.599, 7.706, 4.092], [7.046, 6.683, 3.642]], "Si": [[11.345, 8.461, 5.375], [1.753, 5.066, 8.816], [8.071, 7.399, 6.131], [7.949, 9.749, 6.224], [8.917, 4.9, 7.6], [0.456, 6.645, 10.028], [7.38, 0.82, 0.142], [4.472, 2.47, 3.018], [9.784, 10.322, 4.893], [6.675, 3.897, 7.798], [5.757, 4.672, 10.797], [10.84, 0.236, 1.941], [2.121, 10.076, 11.084], [8.261, 7.463, 9.001], [4.17, 2.036, 11.328], [2.42, 5.586, 6.477], [5.976, 0.452, 3.806], [4.224, 8.03, 2.445], [5.828, 10.444, 5.575], [10.013, 9.636, 10.385], [2.452, 10.212, 4.65], [2.085, 6.94, 2.487], [6.658, 6.25, 2.044], [8.006, 10.468, 8.492], [9.173, 10.207, 2.554], [3.818, 2.441, 8.318], [5.858, 11.023, 9.614], [4.66, 10.278, 1.721], [8.869, 2.992, 3.461], [8.856, 2.515, 0.965], [0.348, 2.018, 7.343], [0.511, 6.271, 0.776], [1.093, 8.83, 3.432], [3.315, 7.68, 7.164], [3.636, 4.093, 9.959], [10.911, 1.831, 3.789], [4.477, 4.393, 6.239], [9.014, 1.406, 6.66], [4.148, 8.848, 5.31], [1.27, 3.173, 3.263], [2.252, 0.773, 10.569], [1.076, 3.937, 1.036], [0.096, 3.412, 9.175], [1.392, 5.382, 4.22], [0.5, 2.239, 11.168], [1.312, 9.072, 7.328], [4.811, 11.237, 7.544], [7.352, 1.938, 4.989], [0.693, 10.042, 1.455], [9.796, 4.175, 5.469], [0.587, 8.988, 9.59], [4.501, 9.524, 11.102], [10.373, 8.789, 0.985], [5.535, 6.754, 7.786], [6.948, 10.986, 1.975], [3.434, 0.134, 3.238], [5.735, 6.626, 4.738], [8.609, 3.271, 10.339], [10.808, 6.214, 4.566], [9.451, 0.387, 10.558]]}}, "structure_relaxed_by_dft": {"cubic_cell_side_angstrom": 11.611, "positions_angstrom": {"B": [[5.335, 4.197, 3.54], [2.002, 0.961, 6.627], [5.928, 1.408, 10.436], [5.286, 1.462, 7.338], [3.0, 1.776, 5.441], [4.324, 2.423, 6.29], [5.84, 2.01, 8.803], [2.728, 1.909, 3.731], [6.071, 2.671, 6.358], [9.431, 6.547, 1.96], [8.358, 6.692, 4.229], [0.299, 0.446, 6.434], [2.808, 11.281, 7.512], [10.484, 1.525, 0.453], [5.417, 3.973, 1.082], [10.87, 2.017, 5.795], [6.686, 3.083, 9.788], [10.639, 0.32, 7.554], [10.131, 5.909, 10.011], [10.463, 0.356, 5.614], [7.944, 6.558, 11.376], [9.887, 4.372, 9.35], [9.294, 0.484, 8.49], [2.368, 1.008, 8.458], [5.492, 7.652, 0.022], [6.354, 6.705, 10.543], [1.697, 10.922, 6.268]], "N": [[8.17, 6.351, 1.206], [8.785, 9.132, 9.257], [5.496, 7.314, 1.409], [6.577, 7.178, 9.083], [8.836, 6.7, 7.54], [4.637, 2.747, 1.256], [5.308, 5.044, 7.674], [5.865, 4.687, 2.267], [9.531, 6.422, 3.431], [8.975, 6.688, 10.383], [5.182, 4.95, 4.735], [6.312, 7.068, 6.257], [10.58, 7.091, 1.249], [4.56, 7.636, 4.072], [7.062, 6.659, 3.665]], "Si": [[11.398, 8.445, 5.325], [1.793, 5.113, 8.828], [8.05, 7.391, 6.146], [7.936, 9.731, 6.209], [8.912, 4.907, 7.656], [0.465, 6.702, 10.046], [7.356, 0.852, 0.161], [4.481, 2.44, 2.994], [9.778, 10.217, 4.857], [6.687, 3.934, 7.817], [5.771, 4.718, 10.813], [10.86, 0.24, 1.935], [2.164, 10.082, 11.03], [8.276, 7.502, 8.998], [4.181, 2.044, 11.294], [2.447, 5.628, 6.487], [5.98, 0.458, 3.808], [4.216, 7.953, 2.414], [5.822, 10.397, 5.52], [10.016, 9.681, 10.388], [2.48, 10.208, 4.579], [2.099, 6.864, 2.48], [6.676, 6.215, 2.063], [8.008, 10.488, 8.453], [9.167, 10.224, 2.513], [3.75, 2.413, 8.252], [5.872, 11.025, 9.559], [4.65, 10.205, 1.692], [8.863, 3.041, 3.543], [8.817, 2.56, 1.013], [0.539, 1.722, 7.964], [0.462, 6.283, 0.804], [1.119, 8.818, 3.351], [3.321, 7.734, 7.148], [3.704, 4.049, 9.869], [10.876, 1.848, 3.716], [4.459, 4.401, 6.263], [8.954, 1.346, 6.632], [4.162, 8.83, 5.268], [1.271, 3.178, 3.322], [2.257, 0.807, 10.538], [0.772, 3.902, 1.157], [0.056, 3.545, 9.251], [1.423, 5.364, 4.258], [0.515, 2.272, 11.168], [1.33, 9.143, 7.291], [4.792, 11.142, 7.485], [7.311, 1.981, 4.977], [0.706, 10.05, 1.401], [9.93, 3.996, 5.621], [0.578, 9.061, 9.57], [4.558, 9.529, 11.056], [10.36, 8.828, 0.951], [5.525, 6.769, 7.787], [6.926, 10.978, 1.963], [3.415, 0.12, 3.123], [5.726, 6.588, 4.731], [8.548, 3.385, 10.418], [10.848, 6.151, 4.617], [9.432, 0.46, 10.575]]}}, "run_times": ["melt and quenches on learned NEPs in LAMMPS, and an anneal on PET-MAD-S 1.6, 6 runs (98 to 102 atoms): 2,830 to 5,850 s each on 4 vCPUs (AMD EPYC, Intel Xeon).", "r²SCAN+rVV10 relaxation in VASP, 6 runs (98 to 102 atoms): 439 to 3,910 s each on 16 vCPUs (AMD EPYC, Intel Xeon).", "r²SCAN response to a field in VASP, 2 runs (98 to 102 atoms): 1,015 to 1,989 s each on 16 vCPUs (AMD EPYC, Intel Xeon).", "r²SCAN+rVV10 force constants in VASP, 2 runs (98 to 102 atoms): 548 to 766 s each on 16 vCPUs (AMD EPYC, Intel Xeon).", "r²SCAN+rVV10 elastic constants in VASP, 6 runs (98 to 102 atoms): 956 to 1,853 s each on 16 vCPUs (AMD EPYC, Intel Xeon).", "HSE06 levels in VASP, 4 runs (98 to 102 atoms): 97 to 243 s each on 16 vCPUs (AMD EPYC).", "r²SCAN optical spectrum in VASP, 4 runs (98 to 102 atoms): 531 to 714 s each on 16 vCPUs (AMD EPYC, Intel Xeon).", "r²SCAN response to a field in VASP, with no result, 2 runs: 116 to 123 s each on 16 vCPUs (AMD EPYC)."]}